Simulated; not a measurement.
{"formula": "Mg3Pd2Zn", "space_group": "P4/mmm", "property": "optical response and colour of a metal", "method": {"name": "r²SCAN", "program": "dft", "known_error": "In our tests on 21 metals, its reflectance near 633 nm missed the measured one by 4 percentage points in the median, but by 19 to 28 in copper, TiN and AuAl₂, and in an earlier test by 38 in VN."}, "notes": ["The spectrum is that of independent particles, without local fields or spin–orbit coupling. The free electrons' damping isn't calculated, but taken as 0.1 eV. The transitions between bands are smeared by 0.1 eV, and their lifetimes, which would smooth peaks and dips, are left out.", "A reflectance is a flat surface's at normal incidence, and the colour is that of its mirror reflection in daylight. They and ε are means over polarisations. The film is free-standing and has that mean ε, and the sunlight is AM1.5G. The sphere is far smaller than the wavelength, and a value for a range is a mean over photon energy. The dip is the lowest clear local minimum from 390 to 750 nm, and its place is only rough.", "The lowest plasmon is taken as the first energy at which ε₁ rises through zero with an ε₂ under 2, or under 5 if that zero is sharp. The strongest peak of energy loss can lie far higher. Over 8 eV ε₁ often grazes zero, so the plasmon can be many eV wide, and another zero could have counted. Its energy hasn't been tested against measurement."], "values": {"unscreened_plasma_energy_of_free_electrons_eV": 7.0, "least_unscreened_plasma_energy_over_polarisations_eV": 6.64, "polarisation_of_plasmon_and_onset": "none, as they are those of the mean ε", "lowest_plasmon_eV": 8.48, "interband_onset_eV": null, "reflectance_percent": {"450 nm": 73, "550 nm": 73, "633 nm": 73, "650 nm": 75}, "permittivity_at_633_nm": {"ε1": -14, "ε2": 12}, "dip_in_reflectance": {"wavelength_nm": 580, "reflectance_percent": 69}, "interband_ε2": {"0.5 eV": 62, "0.75 eV": 57, "1 eV": 32, "1.25 eV": 27, "1.5 eV": 17, "2 eV": 12, "3 eV": 5.2, "5 eV": 3.4}, "plasmonic_quality_−ε1/ε2_at_633_nm": 1.1, "colour_CIELAB": {"L*": 88, "a*": -2, "b*": -1, "C*": 2}, "sunlight_absorbed_by_an_opaque_piece_percent": 21, "daylight_through_a_10_nm_film_percent": 26, "width_of_hyperbolic_range_eV": 0.0, "absorption_of_a_small_sphere_in_water_um2_per_um3": {"400 to 700 nm": 18, "700 to 1350 nm": 2.5}, "mean_interband_ε2_from_800_to_2500_nm": 37}, "structure": {"cell": {"a": 3.152, "c": 9.787}, "sites": [["Mg", "1a", 0, 0, 0], ["Mg", "2g", 0, 0, 0.3229], ["Pd", "2h", 0.5, 0.5, 0.1638], ["Zn", "1d", 0.5, 0.5, 0.5]], "relaxed_in": "r²SCAN", "starting_structure": "a calculated one from the Alexandria database"}, "ground_state": {"method": "r²SCAN", "program": "dft", "energy_above_hull_meV_per_atom": 30, "magnetic_order": "none"}, "notes_on_the_results": {"notes": ["The free electrons' plasma energy is 7.00 eV (7.2 across c and 6.6 along c). With the transitions between bands, the lowest plasmon lies at 8.48 eV, where the mean ε₁ rises through zero and ε₂, with the free electrons' part, is 1.7.", "Up to 8 eV, the mean ε₂ of the transitions between bands has a local peak of 6.0 at 3.9 eV. It is already over 1 at 0.3 eV, the lowest energy that is looked at, so no onset is given. A clear window, in which it stays under 1 just above the plasmon, is looked for only where the plasmon lies under 5 eV.", "At 633 nm, by axis, ε is −16 + 11i across c and −10 + 14i along c. Depending on the polarisation, it reflects 76% across c and 66% along c, a contrast of 10 points.", "The absorption of a small sphere of it in water has no strong, clear peak between 0.5 and 5 eV, but rises to 151 μm² per μm³ by 5 eV. The sphere's plasmon needs ε₁ near −3.5 and a small ε₂."]}, "run_times": {"this_property": ["r²SCAN single point with independent-particle optics (6 atoms, 588 k-points, 147-point k-mesh for the optics, 81 bands, k·p interpolation between the k-points): 41 s on 4 vCPUs (AMD EPYC)."]}}